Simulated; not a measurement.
{"formula": "CrO(OH)", "space_group": "R3m", "property": "band gap", "method": {"name": "HSE06, without phonons or spin–orbit coupling", "program": "dft", "known_error": "In our tests on 44 magnetic insulators of 3d metals, HSE06 missed the measured gap, mostly an edge of absorption, by 0.7 eV on average, and was usually too wide."}, "notes": ["Whether the gap is direct is judged in the zone of the magnetic cell, which is twice as large as the crystal's primitive cell and folds its bands.", "Excitations within a partly filled d shell can absorb light far below this gap.", "The remaining notes are on the crystal's structure and ground state.", "A real form can lie above another if it is made at high pressure or temperature. DFT can also misrank two forms, as r²SCAN puts rutile above anatase, and hcp Co above bcc.", "r²SCAN+U+rVV10 can choose the wrong magnetic order, or give one to a crystal that really has none."], "caution": "The crystal's structure or ground state is in some doubt; see the notes after the results.", "structure": {"cell": {"a": 2.978, "c": 13.428}, "sites": [["Cr", "3a", 0, 0, 0], ["O", "3a", 0, 0, 0.4051], ["O", "3a", 0, 0, 0.5892], ["H", "3a", 0, 0, 0.5107]], "relaxed_in": "r²SCAN+U+rVV10 (U = 1 eV on Cr)", "starting_structure": "a measured one, of the deuterated compound, from the Crystallography Open Database"}, "values": {"band_gap_eV": 4.63, "gap_type": "direct", "least_direct_gap_eV": 4.63, "sizes_of_the_largest_moments_within_atomic_spheres_μB": {"Cr": 2.45}}, "measured": ["Measured on CrOOH (phase not stated): optical gap 3.0 eV (n-type inner layer of passive film on Cr, pH 8.5 buffer, photocurrent spectroscopy)."], "ground_state": {"method": "r²SCAN+U+rVV10", "program": "dft", "energy_above_hull_meV_per_atom": 20, "band_gap_eV": 3.1, "magnetic_order": "antiferromagnetic"}, "notes_on_the_results": {"notes": ["The remaining notes are on the crystal's structure and ground state.", "The crystal lies 20 meV per atom above another structure of this formula, a measured one (COD 1008756) in space group Pmn2_1.", "In its magnetic order, a distortion strains the crystal by up to 0.6%, which is averaged out in the structure that is given."]}, "run_times": {"this_property": ["HSE06 single point with band energies (8 atoms, 80 k-points, bands at 5 k-points, spin-polarised): 16 s on 16 vCPUs (AMD EPYC)."]}}